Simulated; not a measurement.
{"formula": "Mg30AlVO32", "space_group": "P4/mmm", "property": "effective masses", "method": {"name": "r²SCAN+U without spin–orbit coupling or phonons, as the bare bands' conductivity masses, averaged over each edge's carriers at 300 K", "program": "The DFT code and BoltzTraP2 26.3.1"}, "notes": ["A carrier's mass is the harmonic mean over directions.", "The distance to the next band is the least at one k-point, among the states within 0.1 eV of the edge.", "The moments are held in their order, which a real crystal may have lost at 300 K. Another order, even of nearly the same energy, can halve or double a heavy mass.", "The calculated cell is nearly 64 copies of a smaller one. That folds the bands, so the next band can be the same one, brought from another wavevector.", "These masses can depend strongly on the U, and with the same U two codes differed by a quarter in one of our tests. Real carriers in such a crystal may hop as small polarons, which are left out.", "The remaining notes are on the crystal's structure and ground state.", "In our tests on oxides, the gap in r²SCAN with a U missed measured ones by 0.5 eV on average, and was about as often too wide as too narrow.", "r²SCAN+U can choose the wrong magnetic order, or give one to a crystal that really has none."], "caution": "Some of these results are doubtful; see the notes after them.", "structure": {"cell": {"a": 8.39, "c": 8.509}, "sites": [["Mg", "1a", 0, 0, 0], ["Mg", "1b", 0, 0, 0.5], ["Mg", "2e", 0, 0.5, 0.5], ["Mg", "2f", 0, 0.5, 0], ["Mg", "4j", 0.2495, 0.2495, 0], ["Mg", "4k", 0.2504, 0.2504, 0.5], ["Mg", "8s", 0.2502, 0, 0.2506], ["Mg", "8t", 0.2512, 0.5, 0.2508], ["Al", "1c", 0.5, 0.5, 0], ["V", "1d", 0.5, 0.5, 0.5], ["O", "2g", 0, 0, 0.249], ["O", "2h", 0.5, 0.5, 0.2116], ["O", "4i", 0, 0.5, 0.247], ["O", "4l", 0.2511, 0, 0], ["O", "4m", 0.2493, 0, 0.5], ["O", "4n", 0.2577, 0.5, 0], ["O", "4o", 0.2424, 0.5, 0.5], ["O", "8r", 0.2502, 0.2502, 0.2495]], "relaxed_in": "r²SCAN+U (U = 1 eV on V)", "starting_structure": "a calculated one from the Materials Project"}, "values": {"electron_mass_mₑ": 0.83, "electron_masses_by_direction_mₑ": {"in the ab plane": 0.76, "along c": 1.0}, "electron_density_of_states_mass_mₑ": 0.96, "effective_density_of_conduction_states_at_300_K_per_cm3": 2.4e+19, "distance_to_the_next_conduction_band_of_its_spin_eV": 1.31, "hole_mass_mₑ": 6.4, "hole_masses_by_direction_mₑ": {"in the ab plane": 7.7, "along c": 4.8}, "hole_density_of_states_mass_mₑ": 7.0, "effective_density_of_valence_states_at_300_K_per_cm3": 4.7e+20, "distance_to_the_next_valence_band_of_its_spin_eV": 1.5}, "ground_state": {"method": "r²SCAN+U", "program": "dft", "energy_above_hull_meV_per_atom": 54, "magnetic_order": "antiferromagnetic"}, "notes_on_the_results": {"notes": ["The gap of these bands, 0.31 eV, is well under HSE06's, 0.73, but HSE06 can overstate the gaps of such compounds, so either may be the nearer.", "The real crystal may be a metal, without these band edges.", "The remaining notes are on the crystal's structure and ground state.", "The lowest calculated mixture of competing phases rests on the fitted energy of V, with which that metal's compounds are usually off by 0.1 eV for each of its atoms, and seldom by over 0.3. Alloys and other metal-rich compounds of V are left out in r²SCAN+U, and one of them might lower the mixture."], "on_the_method": {"known_error": "We have no test on magnets or on bands as narrow as its holes', whose masses depend strongly on the functional and the U, and whose real carriers often hop as small polarons."}}, "run_times": {"this_property": ["r²SCAN+U single point with band energies, 5 runs (128 atoms, 144 k-points, spin-polarised): from 5.1 min (bands at 12 k-points) to 31 min (bands at 320 k-points) on 16 vCPUs, summing to 80 min.", "BoltzTraP2, band interpolation and Boltzmann transport (128 atoms, 4 bands, 189 irreducible k-points): 2 s on 4 vCPUs (AMD EPYC).", "Together these used 21 vCPU-hours."]}}